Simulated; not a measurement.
{"formula": "Ni2SiO4", "space_group": "Fd-3m", "property": "relaxed structure and ground state", "method": {"name": "vdW-DF2", "program": "VASP 6.6.1", "in_general": "The crystal is relaxed with density functional theory in VASP, a plane-wave PAW code, using vdW-DF2, a nonlocal van der Waals functional, with spin. DFT starts from a learned potential's guess (PET-MAD or PET-OMat) where that lies near the starting structure, and from the starting structure too where the guess goes far. A few collinear magnetic orders are tried wherever a moment survives, and the relaxation keeps the starting symmetry unless such an order lowers it. All this is at 0 K, for perfectly ordered crystals, without zero-point energy, spin–orbit coupling or a Hubbard U. VASP gives the energies, forces and stresses, and our own optimiser moves the atoms and the cell, with the stress corrected for the finite cutoff.", "caveats": ["This functional's exchange is a GGA's, which makes a magnetic insulator's gap far too narrow, or closes it. In our test rev-vdW-DF2 gave NiCl₂ 1.0 eV, where HSE06 gave 4.2."]}, "notes": ["This functional's exchange is a GGA's, which makes a magnetic insulator's gap far too narrow, or closes it. In our test rev-vdW-DF2 gave NiCl₂ 1.0 eV, where HSE06 gave 4.2."], "structure": {"origin_choice": 2, "cell": {"a": 8.269}, "sites": [["Ni", "16c", 0, 0, 0], ["Si", "8b", 0.375, 0.375, 0.375], ["O", "32e", 0.2573, 0.2573, 0.2573]], "relaxed_in": "vdW-DF2", "starting_structure": "a measured one from the Crystallography Open Database", "before_relaxation": {"space_group": "Fd-3m", "origin_choice": 2, "cell": {"a": 8.045}, "sites": [["Ni", "16c", 0, 0, 0], ["Si", "8b", 0.375, 0.375, 0.375], ["O", "32e", 0.2561, 0.2561, 0.2561]]}}, "values": {"volume_Å3_per_atom": 10.1, "density_g_per_cm3": 4.92, "formation_energy_eV_per_atom": -1.762, "band_gap_eV": 1.34, "least_direct_gap_eV": 1.39, "magnetic_order": "antiferromagnetic", "net_spin_moment_μB_per_formula_unit": 0.0, "largest_atomic_spin_moment_μB": 1.57}, "measured": ["Measured at 293 K: a = 8.045 Å (Yamanaka, Physics and Chemistry of Minerals, 1986; COD 9005817). That crystal was made under high pressure. The relaxed volume is 8.6% larger. In the measured cell, the relaxed fractional coordinates put every atom within 0.02 Å of its measured place."], "notes_on_the_results": {"notes": ["Relaxed Ni₂SiO₄: space group Fd-3m, 14 atoms in the primitive cell, 10.10 Å³ per atom, 4.92 g/cm³", "Neighbours: Ni has 6 O at 2.13 Å [NiO₆ octahedron, angles 87 to 93°]. Si has 4 O at 1.69 Å [SiO₄ tetrahedron]. O has 1 Si at 1.69 Å and 3 Ni at 2.13 Å. The shortest Ni–Ni distance is 2.92 Å, Ni–Si 3.43 Å and Si–Si 3.58 Å.", "Formation energy: −1.762 eV per atom, from ferromagnetic fcc Ni (space group Fm-3m), Si (space group Fd-3m) and O₂ molecules.", "Magnetism: antiferromagnetic, with no net moment. Spins are opposed in 1/3 of the Ni–Ni pairs at 2.92 Å. The spins form (100) layers 2.1 Å apart, two up and two down. The moments within atomic spheres, whose radii are about 0.4 of each atom's shortest bond and so grow with it, are Ni ±1.57; O ±0.14 and ±0.05 μB.", "This is the lowest state found from six collinear starts. On the structure relaxed from parallel spins, rougher runs with fewer k-points give the states these energies in meV per Ni, by the share of Ni–Ni pairs that are opposed: this order (1/3 at 2.92 Å and 2/3 at 5.06 Å), −10.2; 2/3 at 2.92 Å and 1/3 at 5.06 Å, −5.4; parallel, 0; half at 2.92 Å and half at 5.06 Å, +8.7. With each relaxed and with the full k-points, this state lies 10.2 meV per Ni below parallel spins. The list leaves out further states, from +11.6 up.", "Band gap (vdW-DF2): 1.34 eV, indirect. The least direct gap is 1.39 eV. That is in the zone of the magnetic cell, which is twice as large as the crystal's primitive cell and folds its bands."]}, "run_times": {"this_calculation": ["VASP, vdW-DF2 single point, 8 runs (14 atoms): from 24 s (3×3×3 k-mesh, light settings) to 2.2 min (6×6×6 k-mesh, spin-polarised) on 16 vCPUs, summing to 8.7 min.", "VASP, vdW-DF2 single point, 3 runs (28 atoms, spin-polarised): from 2.4 min (32 k-points, light settings) to 4.4 min (108 k-points) on 32 vCPUs, summing to 9.5 min.", "The learned potential PET-OMat, finite-difference Hessian to precondition DFT's relaxation, 2 runs: 9 s (14 atoms) and 11 s (28 atoms) on 4 vCPUs (AMD EPYC).", "VASP, vdW-DF2 relaxation (14 atoms, 4×4×4 k-mesh, spin-polarised, 3 steps): 5.9 min on 16 vCPUs (AMD EPYC).", "VASP, vdW-DF2 relaxation (28 atoms, 108 k-points, spin-polarised, 3 steps): 10 min on 32 vCPUs (Intel Xeon).", "VASP, vdW-DF2 single point with band energies (28 atoms, 108 k-points, bands at 93 k-points, spin-polarised): 14 min on 32 vCPUs (Intel Xeon).", "Together these used 22 vCPU-hours."]}}